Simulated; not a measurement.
{"formula": "RaPb2O2Te", "space_group": "P2_1/m", "property": "electric field gradients and quadrupole couplings", "method": {"name": "r²SCAN+rVV10", "program": "dft", "known_error": "In our tests on 74 crystals, 83 quadrupole couplings of various elements lay typically 10% from the measured ones, and within 25% four times in five, though small ones can be far off."}, "notes": ["The gradients are for atoms at rest. Vzz is the tensor's principal value of largest size. A coupling is the size of eQVzz/h, for the isotope's tabulated quadrupole moment Q (Stone, IAEA, INDC(NDS)-0833, 2021). A site's number counts its element's sites in the structure's order.", "Spin–orbit coupling is left out, which can move the gradients at and beside Pb and Te. In our tests it moved some heavy elements' by next to nothing, and Bi's in Bi₂Se₃ by over half.", "We haven't compared a gradient at Ra, Pb1 and Pb2 with measurement, so the known error doesn't cover it.", "The remaining notes are on the crystal's structure and ground state.", "Nearly all the compounds of Ra from which the hull is built are copies of like elements' compounds, so a missing competing phase is likelier than usual.", "Without spin–orbit coupling, the gap in r²SCAN+rVV10 of a compound of Pb, Bi or Po can be far wider than the real one, as it is in PbTe and Bi₂Te₃.", "With spin–orbit coupling a gap in r²SCAN+rVV10 is usually too narrow, so it needn't be nearer the real one than the gap without."], "structure": {"cell": {"a": 7.271, "b": 6.204, "c": 7.47, "beta": 103.5}, "sites": [["Ra", "2e", 0.1795, 0.25, 0.4331], ["Pb", "2e", 0.0955, 0.25, 0.9104], ["Pb", "2e", 0.6457, 0.25, 0.193], ["O", "4f", 0.1289, 0.5033, 0.7155], ["Te", "2e", 0.6581, 0.25, 0.7771]], "relaxed_in": "r²SCAN+rVV10", "starting_structure": "a guess, made by putting other elements into another crystal's structure, with its cell estimated from like compounds, by learned potentials and a fit to DFT's volumes"}, "values": {"sites": {"Ra": {"Vzz_1e21_V_per_m2": 10.5, "asymmetry": 0.21}, "Pb1": {"Vzz_1e21_V_per_m2": -33.2, "asymmetry": 0.65}, "Pb2": {"Vzz_1e21_V_per_m2": -27.7, "asymmetry": 0.43}, "O": {"Vzz_1e21_V_per_m2": 6.0, "asymmetry": 0.77, "Vzz_axis": "at 27° to its shortest bond (to Pb)", "isotope": "17O", "quadrupole_coupling_size_MHz": 3.71, "highest_NQR_line_MHz": 1.02}, "Te": {"Vzz_1e21_V_per_m2": -17.8, "asymmetry": 0.35}}}, "ground_state": {"method": "r²SCAN+rVV10", "program": "dft", "energy_above_hull_meV_per_atom": 0, "magnetic_order": "none"}, "notes_on_the_results": {"notes": ["By Löwdin's projections, O's p orbital along the axis of Vzz holds 1.54 electrons, and the two across it 1.72 each on average. These counts move charge from anions to cations, so they compare only between sites with like neighbours, and to about 0.03 electron. In our tests an imbalance of under 0.2 electron followed the gradient poorly."]}, "run_times": {"this_property": ["r²SCAN+rVV10 single point with electric field gradients (12 atoms, 120 k-points): 17 s on 16 vCPUs (Intel Xeon).", "r²SCAN+rVV10 single point (12 atoms, 120 k-points): 15 s on 16 vCPUs (Intel Xeon).", "Together these used 8.5 vCPU-minutes."]}}